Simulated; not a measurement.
{"material": "amorphous Ga₀.₉Si₀.₁O₁.₅₅ on monolayer MoS₂", "family": "amorphous insulators on monolayer channels", "design": {"channel": "MoS2", "host": "Ga", "guest": "Si", "share": 0.1, "nitrogen": 0}, "what": "one periodic stack of amorphous Ga₀.₉Si₀.₁O₁.₅₅ and monolayer MoS₂, with two interfaces", "formula": "Ga48Mo12H8O86S24Si5", "method": "A stack is periodic, with one perfect trigonal prismatic sheet of 12 formula units between the two faces of a film of the insulator. The film was melted and quenched alone by the learned potential PET-MAD, with every mass set to 25 u, and four hydrogens on each face, which extra anions balance (two H₂O in an oxide). Restraints kept it within 21 Å, the anions apart, and each hydrogen on an anion near its face. That potential, with D3's dispersion, laid the sheet on the film and set the stack's height. Then r²SCAN+rVV10 relaxed its atoms for up to about eight steps at Γ, and r²SCAN at one other k-point lined up the sheet and the film's middle by the potentials at their atoms. The insulator's edges are medians over 6 cells of the glass alone, which PET-MAD quenched and r²SCAN relaxed. They are from PBE0 with 1/ε∞ of exact exchange, in one snapshot of PET-MAD's zero-point and 300 K vibrations. The sheet is cut from the 2H crystal, as r²SCAN+rVV10 relaxes that. Its edges are the free sheet's in HSE06, each moved as spin–orbit coupling moves r²SCAN's. The code is our DFT code, but for the crystal, the spin–orbit shifts and the glass's ε∞, which are VASP's.", "check_against_measurements": {"summary": "This method failed its check, against 20 barriers for holes by photoemission on MoS₂ and WS₂ of one or more layers. A change of insulator was 1.31 eV off (root mean square), where 0.5 was allowed and predicting no change gives 1.28. The values were 1.0 eV off, and the worst, one each of TiO₂ and ZnO, 2.5 eV. Three changes of channel on silica were 0.95 eV off, against 0.57. Six conduction edges by internal photoemission were from 0.4 eV too low to 1.4 eV too high. These figures are from before hydrogen was tethered to the anions in the melt. The channel's gap, which the barrier for electrons subtracts, is unchecked, as are the density, the permittivity and the bonds.", "properties": {}}, "caveats": ["The barriers rest on the dipoles of the film's faces, which the potential and the assumed amount of hydrogen set, and the standard errors leave that out. The potential feels no long-range field, and nothing keeps a film unpolarised. So a stack's barriers are for the film's middle, between faces whose own can differ by 2 eV. An insulator that is grown on a sheet may meet it quite differently, and its screening of the sheet's gap isn't included.", "A stack has a gap if r²SCAN gives it over 0.3 eV at its one k-point. The others are averaged in, and the mean is unsound if they are the majority.", "By our own rule, a cell is partly crystallised if its cations' strongest Bragg peak is over half a perfect crystal's. Glassy ones have 0.15 to 0.4 of it, and some lie between.", "The hybrid's gaps of these glasses can miss those of real films by about 2 eV either way. Silica's is 9.9 eV against a measured 8.9 (Afanas'ev and Stesmans, 2000).", "The quick quench leaves defects in some films, such as molecules of water, or silicon with under four anions."], "this_stack": {"electron_barrier_ev": 0.026, "hole_barrier_ev": 3.049, "r2scan_gap_at_one_k_point_ev": 1.78}, "mean_of_all_stacks": {"electron_barrier_ev": 0.382, "hole_barrier_ev": 2.694, "percent_with_a_gap": 100.0}, "partly_crystallised": false, "strongest_bragg_peak_of_the_cations": 0.207, "closest_pair_across_without_hydrogen": {"atoms": "S–Ga", "angstrom": 2.69}, "hydrogens_on_no_anion": 0, "oxygens_with_two_or_more_hydrogens": 2, "silicons_with_under_four_anions": 0, "quench_ps": 14.7, "structure_from_learned_potential": {"lattice_angstrom": [[11.0, 0.0, 0.0], [-5.5, 9.526, 0.0], [0.0, 0.0, 24.876]], "sites_fractional": [["Mo", 0.1882, 0.7255, 0.0521], ["S", 0.8555, 0.3916, 0.9895], ["S", 0.8553, 0.3944, 0.115], ["Mo", 0.353, 0.0566, 0.0528], ["S", 0.0224, 0.7271, 0.9893], ["S", 0.0213, 0.7252, 0.1146], ["Mo", 0.1867, 0.2247, 0.0536], ["S", 0.856, 0.8961, 0.9896], ["S", 0.8531, 0.8923, 0.1148], ["Mo", 0.3538, 0.5595, 0.053], ["S", 0.0215, 0.2259, 0.9908], ["S", 0.0198, 0.2257, 0.1159], ["Mo", 0.5205, 0.8921, 0.0519], ["S", 0.1875, 0.5582, 0.9901], ["S", 0.1871, 0.56, 0.1153], ["Mo", 0.5215, 0.3939, 0.0523], ["S", 0.1866, 0.0587, 0.9908], ["S", 0.1867, 0.0573, 0.1158], ["Mo", 0.6883, 0.7282, 0.0507], ["S", 0.3522, 0.3921, 0.9914], ["S", 0.3555, 0.3931, 0.1156], ["Mo", 0.8538, 0.0591, 0.0529], ["S", 0.5189, 0.7251, 0.9891], ["S", 0.5227, 0.7273, 0.1145], ["Mo", 0.6908, 0.2256, 0.053], ["S", 0.3542, 0.8925, 0.9894], ["S", 0.354, 0.8907, 0.1147], ["Mo", 0.8557, 0.5595, 0.0513], ["S", 0.5232, 0.2251, 0.9915], ["S", 0.5225, 0.2266, 0.1138], ["Mo", 0.0202, 0.8921, 0.0526], ["S", 0.6869, 0.5581, 0.9889], ["S", 0.6904, 0.5647, 0.1124], ["Mo", 0.0211, 0.3926, 0.0529], ["S", 0.6881, 0.0591, 0.99], ["S", 0.6865, 0.0571, 0.1152], ["O", 0.8804, 0.7592, 0.2376], ["O", 0.0882, 0.5394, 0.3417], ["Ga", 0.5807, 0.9032, 0.7999], ["O", 0.1847, 0.945, 0.8469], ["Ga", 0.7377, 0.1998, 0.4136], ["O", 0.2238, 0.2603, 0.8206], ["Ga", 0.0723, 0.1897, 0.7782], ["Ga", 0.0323, 0.4451, 0.2739], ["O", 0.1428, 0.8641, 0.3042], ["O", 0.5596, 0.8435, 0.3893], ["O", 0.3638, 0.8326, 0.5012], ["O", 0.8222, 0.5854, 0.5147], ["Ga", 0.9846, 0.3934, 0.4979], ["O", 0.8331, 0.3646, 0.4485], ["Ga", 0.0452, 0.7353, 0.7243], ["O", 0.9545, 0.8045, 0.7723], ["O", 0.0639, 0.0447, 0.62], ["Ga", 0.5496, 0.2263, 0.2218], ["Ga", 0.2923, 0.0403, 0.2766], ["Ga", 0.661, 0.6375, 0.8489], ["O", 0.0903, 0.8081, 0.5512], ["O", 0.5638, 0.0609, 0.4401], ["O", 0.0781, 0.848, 0.6679], ["O", 0.2142, 0.7698, 0.7513], ["Si", 0.9185, 0.9226, 0.7498], ["O", 0.1389, 0.0886, 0.2692], ["O", 0.6531, 0.4319, 0.2114], ["Ga", 0.8679, 0.0615, 0.4797], ["Ga", 0.5542, 0.3687, 0.7751], ["Ga", 0.5217, 0.3846, 0.4369], ["Ga", 0.6628, 0.4632, 0.563], ["O", 0.3786, 0.0638, 0.2131], ["O", 0.0628, 0.5719, 0.4607], ["O", 0.826, 0.0921, 0.4092], ["Ga", 0.1505, 0.4474, 0.388], ["O", 0.4724, 0.2471, 0.2902], ["Ga", 0.4044, 0.5151, 0.5089], ["O", 0.9659, 0.5346, 0.2367], ["O", 0.6314, 0.7551, 0.7974], ["O", 0.5861, 0.7933, 0.6167], ["Ga", 0.0243, 0.3613, 0.6792], ["Ga", 0.3511, 0.4615, 0.8188], ["O", 0.9494, 0.2522, 0.29], ["O", 0.9254, 0.0157, 0.8018], ["O", 0.5417, 0.0424, 0.6656], ["O", 0.2687, 0.7943, 0.4024], ["O", 0.8593, 0.8811, 0.4564], ["Ga", 0.2614, 0.6302, 0.7346], ["O", 0.0727, 0.0505, 0.7239], ["Ga", 0.4912, 0.1837, 0.6659], ["O", 0.0804, 0.3312, 0.4487], ["Ga", 0.7528, 0.1456, 0.2814], ["Ga", 0.2044, 0.553, 0.6001], ["O", 0.833, 0.3021, 0.6689], ["Ga", 0.9964, 0.9032, 0.4083], ["Ga", 0.2926, 0.8912, 0.5586], ["O", 0.3026, 0.7754, 0.6118], ["O", 0.693, 0.9305, 0.5128], ["O", 0.5403, 0.2955, 0.6047], ["O", 0.3558, 0.5476, 0.6312], ["O", 0.3509, 0.3538, 0.4691], ["Ga", 0.7888, 0.8836, 0.6303], ["Ga", 0.7531, 0.9274, 0.3595], ["Ga", 0.1805, 0.2339, 0.4334], ["O", 0.4207, 0.86, 0.8355], ["O", 0.0953, 0.3345, 0.6167], ["O", 0.0032, 0.28, 0.7433], ["O", 0.7412, 0.528, 0.313], ["O", 0.6096, 0.6047, 0.6696], ["O", 0.5476, 0.5532, 0.566], ["O", 0.7215, 0.0203, 0.8559], ["O", 0.6882, 0.2221, 0.3428], ["O", 0.8267, 0.7558, 0.8816], ["Ga", 0.8827, 0.56, 0.4455], ["O", 0.6959, 0.7297, 0.361], ["Ga", 0.9583, 0.6289, 0.5675], ["O", 0.4131, 0.7511, 0.2797], ["O", 0.7097, 0.5087, 0.8135], ["Ga", 0.97, 0.176, 0.5826], ["O", 0.4829, 0.5166, 0.872], ["Ga", 0.7873, 0.4412, 0.679], ["O", 0.138, 0.5534, 0.6772], ["O", 0.4408, 0.1906, 0.7943], ["O", 0.5708, 0.3406, 0.5043], ["O", 0.5017, 0.0458, 0.5582], ["O", 0.5012, 0.4907, 0.3717], ["Ga", 0.9897, 0.8104, 0.8491], ["Ga", 0.882, 0.5111, 0.8094], ["O", 0.1868, 0.4142, 0.2564], ["O", 0.8391, 0.8216, 0.57], ["O", 0.4856, 0.2343, 0.3976], ["O", 0.1521, 0.0596, 0.4303], ["O", 0.2718, 0.0532, 0.5476], ["O", 0.7109, 0.5229, 0.4164], ["O", 0.039, 0.6698, 0.8409], ["Ga", 0.4487, 0.9234, 0.3876], ["O", 0.4517, 0.7466, 0.7153], ["O", 0.3195, 0.5824, 0.4179], ["O", 0.8761, 0.2128, 0.5259], ["Si", 0.6741, 0.573, 0.3591], ["O", 0.2494, 0.5378, 0.7953], ["O", 0.7003, 0.9685, 0.2961], ["Ga", 0.5534, 0.9695, 0.5042], ["Ga", 0.4634, 0.8502, 0.6518], ["Ga", 0.1125, 0.2319, 0.2946], ["O", 0.0236, 0.0976, 0.5241], ["O", 0.9384, 0.9537, 0.3449], ["Si", 0.5182, 0.6172, 0.6221], ["O", 0.3065, 0.1079, 0.6742], ["O", 0.8033, 0.8554, 0.7032], ["Ga", 0.5087, 0.6584, 0.3989], ["Ga", 0.4572, 0.1843, 0.5441], ["O", 0.8525, 0.3378, 0.8212], ["Ga", 0.3051, 0.1442, 0.843], ["Ga", 0.1232, 0.7287, 0.3553], ["O", 0.2719, 0.5576, 0.5267], ["O", 0.9095, 0.5517, 0.7327], ["Ga", 0.7311, 0.1126, 0.6869], ["Ga", 0.2424, 0.8122, 0.8244], ["Si", 0.1417, 0.0166, 0.6695], ["O", 0.6952, 0.0235, 0.7491], ["Ga", 0.5668, 0.6607, 0.7328], ["O", 0.4673, 0.4755, 0.7601], ["Ga", 0.7262, 0.775, 0.5081], ["O", 0.1845, 0.3071, 0.3609], ["O", 0.3659, 0.2247, 0.9078], ["O", 0.5646, 0.6452, 0.4711], ["O", 0.7027, 0.2091, 0.2255], ["Ga", 0.2544, 0.6726, 0.4652], ["Ga", 0.8267, 0.5742, 0.2471], ["O", 0.0294, 0.5094, 0.5653], ["Si", 0.5247, 0.1963, 0.3417], ["O", 0.9806, 0.7256, 0.3981], ["O", 0.615, 0.3308, 0.7102], ["O", 0.8075, 0.5397, 0.6168], ["O", 0.4267, 0.0244, 0.3324], ["Ga", 0.9904, 0.8946, 0.2831], ["Ga", 0.0683, 0.9684, 0.5528], ["O", 0.8245, 0.0663, 0.6325], ["H", 0.3834, 0.7879, 0.2503], ["H", 0.2811, 0.4921, 0.2616], ["H", 0.588, 0.4662, 0.2143], ["H", 0.5131, 0.821, 0.2835], ["H", 0.4218, 0.3254, 0.9012], ["H", 0.9052, 0.3187, 0.7941], ["H", 0.8055, 0.0217, 0.8399], ["H", 0.7405, 0.1165, 0.8512]]}, "structure_after_r2scan": {"lattice_angstrom": [[11.0, 0.0, 0.0], [-5.5, 9.526, 0.0], [0.0, 0.0, 24.876]], "sites_fractional": [["Mo", 0.1935, 0.7459, 0.0511], ["S", 0.8604, 0.4118, 0.989], ["S", 0.8617, 0.4146, 0.1149], ["Mo", 0.359, 0.0777, 0.0525], ["S", 0.0266, 0.7473, 0.9885], ["S", 0.0268, 0.7449, 0.1145], ["Mo", 0.1935, 0.2452, 0.053], ["S", 0.862, 0.9156, 0.9887], ["S", 0.8586, 0.9123, 0.1147], ["Mo", 0.3604, 0.5796, 0.0519], ["S", 0.0283, 0.2464, 0.9896], ["S", 0.0262, 0.2461, 0.1154], ["Mo", 0.5264, 0.9127, 0.0508], ["S", 0.1936, 0.5786, 0.9888], ["S", 0.1942, 0.5806, 0.1146], ["Mo", 0.5272, 0.4134, 0.0524], ["S", 0.1915, 0.0776, 0.9904], ["S", 0.1925, 0.0775, 0.1157], ["Mo", 0.6937, 0.7482, 0.0503], ["S", 0.359, 0.4113, 0.9903], ["S", 0.3609, 0.4138, 0.1155], ["Mo", 0.8605, 0.0797, 0.0521], ["S", 0.5254, 0.7457, 0.9878], ["S", 0.5277, 0.7474, 0.1139], ["Mo", 0.6959, 0.2465, 0.053], ["S", 0.3594, 0.9137, 0.9882], ["S", 0.3596, 0.9102, 0.114], ["Mo", 0.8604, 0.5795, 0.0511], ["S", 0.5294, 0.2457, 0.9911], ["S", 0.527, 0.245, 0.1146], ["Mo", 0.0257, 0.9122, 0.0525], ["S", 0.6918, 0.5781, 0.9884], ["S", 0.6955, 0.5853, 0.1126], ["Mo", 0.0273, 0.4132, 0.0521], ["S", 0.6949, 0.0813, 0.9892], ["S", 0.6927, 0.0769, 0.1147], ["O", 0.8782, 0.7602, 0.2391], ["O", 0.0888, 0.5372, 0.3423], ["Ga", 0.5763, 0.8912, 0.7996], ["O", 0.1803, 0.9366, 0.8471], ["Ga", 0.7369, 0.196, 0.4147], ["O", 0.2179, 0.251, 0.8206], ["Ga", 0.0684, 0.1821, 0.7775], ["Ga", 0.0323, 0.4445, 0.2738], ["O", 0.1434, 0.8638, 0.3053], ["O", 0.5583, 0.8405, 0.3885], ["O", 0.3635, 0.8269, 0.502], ["O", 0.8218, 0.5812, 0.5154], ["Ga", 0.9845, 0.3898, 0.4982], ["O", 0.8312, 0.3606, 0.4498], ["Ga", 0.0403, 0.7264, 0.7249], ["O", 0.9504, 0.7952, 0.7728], ["O", 0.0616, 0.0362, 0.6203], ["Ga", 0.5504, 0.2323, 0.2217], ["Ga", 0.2936, 0.0392, 0.2769], ["Ga", 0.6576, 0.6293, 0.8493], ["O", 0.0902, 0.8041, 0.5512], ["O", 0.5632, 0.0562, 0.441], ["O", 0.0745, 0.838, 0.668], ["O", 0.2094, 0.7616, 0.7519], ["Si", 0.9166, 0.9147, 0.7501], ["O", 0.1402, 0.0882, 0.27], ["O", 0.6583, 0.437, 0.2116], ["Ga", 0.8667, 0.0564, 0.4799], ["Ga", 0.5492, 0.3583, 0.7756], ["Ga", 0.5212, 0.3808, 0.4372], ["Ga", 0.662, 0.459, 0.5636], ["O", 0.3814, 0.0675, 0.2137], ["O", 0.0623, 0.5687, 0.4612], ["O", 0.8252, 0.0881, 0.4097], ["Ga", 0.1511, 0.4446, 0.3879], ["O", 0.4751, 0.2486, 0.2914], ["Ga", 0.4034, 0.5116, 0.5091], ["O", 0.9717, 0.5423, 0.2391], ["O", 0.6289, 0.7453, 0.7966], ["O", 0.585, 0.787, 0.6178], ["Ga", 0.0209, 0.3554, 0.6788], ["Ga", 0.3448, 0.4509, 0.8192], ["O", 0.9502, 0.2522, 0.2912], ["O", 0.9229, 0.0078, 0.8018], ["O", 0.5415, 0.0356, 0.6657], ["O", 0.2682, 0.7918, 0.4024], ["O", 0.859, 0.8771, 0.4567], ["Ga", 0.2567, 0.623, 0.735], ["O", 0.0724, 0.0416, 0.7243], ["Ga", 0.4903, 0.1759, 0.6663], ["O", 0.0802, 0.3281, 0.4488], ["Ga", 0.7535, 0.1464, 0.2817], ["Ga", 0.2024, 0.5479, 0.6001], ["O", 0.8295, 0.2955, 0.6678], ["Ga", 0.996, 0.8996, 0.4085], ["Ga", 0.2923, 0.8866, 0.5591], ["O", 0.302, 0.77, 0.6122], ["O", 0.6926, 0.9257, 0.5133], ["O", 0.5412, 0.2901, 0.6054], ["O", 0.3537, 0.5421, 0.6312], ["O", 0.3505, 0.3511, 0.469], ["Ga", 0.7885, 0.8775, 0.6304], ["Ga", 0.7527, 0.9249, 0.3594], ["Ga", 0.181, 0.2318, 0.4328], ["O", 0.4152, 0.8471, 0.8346], ["O", 0.0935, 0.3294, 0.6164], ["O", 0.991, 0.2618, 0.7406], ["O", 0.7475, 0.5279, 0.3149], ["O", 0.6053, 0.5952, 0.6702], ["O", 0.5451, 0.5471, 0.5663], ["O", 0.7147, 0.0017, 0.8572], ["O", 0.6891, 0.2199, 0.3441], ["O", 0.8228, 0.7497, 0.8816], ["Ga", 0.8826, 0.5565, 0.4461], ["O", 0.6963, 0.7274, 0.3617], ["Ga", 0.957, 0.626, 0.5686], ["O", 0.4144, 0.7542, 0.2786], ["O", 0.705, 0.4995, 0.8137], ["Ga", 0.9675, 0.1706, 0.5829], ["O", 0.4787, 0.5101, 0.8715], ["Ga", 0.7834, 0.4339, 0.6793], ["O", 0.1345, 0.5471, 0.6771], ["O", 0.4326, 0.1793, 0.7931], ["O", 0.5693, 0.3373, 0.5049], ["O", 0.5006, 0.0409, 0.5586], ["O", 0.5022, 0.488, 0.3721], ["Ga", 0.9861, 0.8017, 0.8501], ["Ga", 0.8775, 0.5021, 0.8098], ["O", 0.1862, 0.4125, 0.2564], ["O", 0.8359, 0.8136, 0.5702], ["O", 0.4858, 0.2298, 0.3987], ["O", 0.1514, 0.057, 0.4305], ["O", 0.2724, 0.0498, 0.5473], ["O", 0.7107, 0.52, 0.4175], ["O", 0.0351, 0.6608, 0.8411], ["Ga", 0.4481, 0.9213, 0.3877], ["O", 0.4472, 0.7379, 0.7162], ["O", 0.3196, 0.5793, 0.4181], ["O", 0.8756, 0.2086, 0.526], ["Si", 0.6756, 0.5709, 0.3597], ["O", 0.2406, 0.5227, 0.7937], ["O", 0.7024, 0.9692, 0.2961], ["Ga", 0.5528, 0.9643, 0.5049], ["Ga", 0.4621, 0.8435, 0.6528], ["Ga", 0.1132, 0.2315, 0.2944], ["O", 0.0218, 0.0921, 0.5248], ["O", 0.9383, 0.9517, 0.3456], ["Si", 0.5163, 0.6111, 0.6225], ["O", 0.3046, 0.0972, 0.6726], ["O", 0.8037, 0.8487, 0.7027], ["Ga", 0.5088, 0.6558, 0.3989], ["Ga", 0.458, 0.1805, 0.5446], ["O", 0.8453, 0.3273, 0.8205], ["Ga", 0.3001, 0.1357, 0.8433], ["Ga", 0.1225, 0.7256, 0.3551], ["O", 0.2697, 0.5523, 0.5267], ["O", 0.9057, 0.5426, 0.7331], ["Ga", 0.7317, 0.1067, 0.6879], ["Ga", 0.238, 0.8042, 0.825], ["Si", 0.1393, 0.0071, 0.6697], ["O", 0.6892, 0.0136, 0.7493], ["Ga", 0.5586, 0.6477, 0.7333], ["O", 0.4603, 0.4633, 0.76], ["Ga", 0.7261, 0.7707, 0.5082], ["O", 0.1855, 0.3049, 0.3609], ["O", 0.3651, 0.2225, 0.9064], ["O", 0.5631, 0.643, 0.4715], ["O", 0.705, 0.217, 0.2279], ["Ga", 0.2536, 0.6693, 0.4647], ["Ga", 0.8274, 0.5759, 0.2478], ["O", 0.0277, 0.5058, 0.5657], ["Si", 0.5261, 0.195, 0.3422], ["O", 0.9814, 0.7228, 0.3991], ["O", 0.6122, 0.3227, 0.7108], ["O", 0.8061, 0.5347, 0.6176], ["O", 0.4284, 0.0232, 0.3325], ["Ga", 0.9925, 0.8955, 0.2835], ["Ga", 0.0713, 0.9661, 0.5526], ["O", 0.823, 0.0598, 0.6326], ["H", 0.3871, 0.7836, 0.2464], ["H", 0.2823, 0.4887, 0.2585], ["H", 0.6042, 0.4791, 0.1998], ["H", 0.5149, 0.8236, 0.282], ["H", 0.4182, 0.3236, 0.8999], ["H", 0.8951, 0.3051, 0.7932], ["H", 0.8006, 0.007, 0.8414], ["H", 0.7324, 0.0979, 0.856]]}, "definitions": "The barrier for holes is the channel's valence edge less the insulator's, and that for electrons is the insulator's conduction edge less the channel's. By our own rule, the glass's valence edge passes over one filled level for every 20 anions, which in oxides usually puts it 0.2 to 0.7 eV under the highest, and with nitrogen can put it further. Its conduction edge passes over up to as many empty levels that are spread over fewer than ten atoms.", "run_times": ["r²SCAN and HSE06 on the channel in our DFT code, 2 runs (3 to 12 atoms): 8 to 30 s each on 16 vCPUs (AMD EPYC, Intel Xeon).", "melt, quench and vibrations of the glass with PET-MAD, 6 runs (125 atoms): 2,671 to 3,158 s each on 4 vCPUs (AMD EPYC).", "r²SCAN relaxation of the glass in our DFT code, 6 runs (125 atoms): 157 to 601 s each on 16 vCPUs (AMD EPYC, Intel Xeon).", "levels of the glass in our DFT code, once with HSE06 and twice with dielectric-dependent PBE0, 6 runs (125 atoms): 372 to 672 s each on 16 vCPUs (AMD EPYC).", "melt and quench of the film with PET-MAD, 16 runs (147 atoms): 2,360 to 4,564 s each on 4 vCPUs (AMD EPYC).", "relaxation of the sheet on the film with PET-MAD and D3, 16 runs (183 atoms): 611 to 953 s each on 4 vCPUs (AMD EPYC).", "r²SCAN+rVV10 relaxation of the stack in our DFT code, 16 runs (183 atoms): 59 to 314 s each on 16 vCPUs (AMD EPYC)."]}